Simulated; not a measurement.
{"formula": "CsKReF6", "space_group": "P-31c", "property": "magnetic ordering temperature, exchange couplings and magnons", "method": {"name": "r²SCAN fit to collinear orders' energies, with a classical Monte Carlo", "program": "The DFT code and UppASD 6.0.2", "known_error": "On insulators in our tests, it came within a quarter of the measured ordering temperature for 8 of 17, and was mostly too high."}, "notes": ["These values belong to the calculated collinear order, which may well not be the real one, and another order would have others.", "The couplings are from the energies of collinear orders, with the relaxed crystal held. 10 runs were made, in cells of up to 36 atoms. The k-meshes have 12 to 32 points.", "The values leave out spin–orbit coupling.", "The remaining notes are on the crystal's structure and ground state.", "With spin–orbit coupling a gap in r²SCAN is usually too narrow, so it needn't be nearer the real one than the gap without.", "The magnetic orders were compared without spin–orbit coupling, which is strong on Re, and can change which is lowest.", "r²SCAN can choose the wrong magnetic order, or give one to a crystal that really has none."], "caution": "The crystal's structure or ground state is in some doubt; see the notes after the results.", "values": {"curie_temperature_K": null}, "structure": {"cell": {"a": 6.388, "c": 11.46}, "sites": [["Cs", "2b", 0, 0, 0], ["K", "2c", "1/3", "2/3", 0.25], ["Re", "2d", "2/3", "1/3", 0.25], ["F", "12i", 0.077, 0.4145, 0.6536]], "relaxed_in": "r²SCAN", "starting_structure": "a calculated one from the Alexandria database"}, "ground_state": {"method": "r²SCAN", "program": "dft", "energy_above_hull_meV_per_atom": 43, "magnetic_order": "ferromagnetic", "kind_of_order_is_decided_in_this_method": false}, "notes_on_the_results": {"notes": ["They are fitted to E = −Σ J e·e over pairs of unit vectors, so a positive J favours parallel spins. There are 3 couplings, out to 9.3 Å, which take in those of longer bonds. The fit misses the energies by 0.00 meV per spin, where those energies span 0.03 meV per spin. The spins are Re 3.0 μB, by the orders' net moments.", "No coupling reaches 0.01 meV, so its spins are as good as free, and there are no values.", "The remaining notes are on the crystal's structure and ground state.", "The magnetic order is undecided, since the lowest states are too close to rank with confidence.", "Without a U, the gap in r²SCAN of a compound with moments on an open d shell can be several times too narrow."]}, "run_times": {"this_property": ["r²SCAN single point, 2 runs (18 atoms, 32 k-points, spin-polarised): 13 to 19 s each on 4 vCPUs (Intel Xeon).", "r²SCAN single point, 8 runs (36 atoms, spin-polarised): from 8 s to 24 s (both of those: 12 k-points) on 16 vCPUs (Intel Xeon), summing to 2.0 min.", "Together these used 34 vCPU-minutes."]}}